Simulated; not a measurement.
{"formula": "K2CaNpF8", "space_group": "I-4m2", "property": "magnetic ground state among collinear orders", "method": {"name": "r²SCAN", "program": "dft", "known_error": "On compounds of Ce, Yb and the actinides in our tests, it told rightly whether a magnet has a net moment or is an antiferromagnet in 29 of 41, and gave moments to 30 of 43 that have no magnetic order."}, "notes": ["The moments are spins alone, and a site's is that within a sphere whose radius is about 0.4 of its atom's shortest bond.", "The values with spin–orbit coupling rest on a further run, with no atom moved and the spins started along c. All the others leave it out. A small change in an actinide's spin doesn't show that the coupling matters little.", "A partly filled 5f shell has several states in r²SCAN, and a calculation can end in one that is up to 0.1 eV per atom above the lowest, with another gap and another ranking of the magnetic orders.", "The moments on neptunium are the spins alone, without the orbital moment, which opposes the spin and is usually as large or larger. The real moments on neptunium, and their order, may be quite different, or they may vanish.", "r²SCAN puts the filled 5f levels of neptunium too high and the empty ones too low, so the real gap may be much wider than r²SCAN's, as it was by 1.5 to 2 eV in our tests of three dioxides.", "With spin–orbit coupling a gap in r²SCAN is usually too narrow, so it needn't be nearer the real one than the gap without."], "caution": "Some of these results are doubtful; see the notes after them.", "structure": {"cell": {"a": 5.832, "c": 10.968}, "sites": [["K", "2a", 0, 0, 0], ["K", "2c", 0, 0.5, 0.25], ["Ca", "2b", 0, 0, 0.5], ["Np", "2d", 0, 0.5, 0.75], ["F", "16j", 0.2114, 0.2612, 0.6289]], "relaxed_in": "r²SCAN", "starting_structure": "a calculated one from the Alexandria database"}, "values": {"magnetic_order": "ferromagnetic", "kind_of_order_is_decided_in_this_method": false, "net_moment_μB_per_formula_unit": 3.0, "magnetisation_T": 0.19, "site_moments_μB": {"Np": 2.65}, "with_spin_orbit": {"sizes_of_spin_moments_μB": {"Np": 2.53}, "net_spin_moment_μB_per_formula_unit": 2.88}, "without_it_on_the_same_k_points": {"sizes_of_spin_moments_μB": {"Np": 2.65}, "net_spin_moment_μB_per_formula_unit": 3.0}, "list_of_orders": [{"order": "spins opposed in none of the Np–Np pairs at 5.83 Å and all at 6.86 Å", "energy_meV_per_magnetic_atom": -0.2}, {"order": "parallel spins", "energy_meV_per_magnetic_atom": 0}, {"order": "spins opposed in half of the Np–Np pairs at 5.83 Å and half at 6.86 Å", "energy_meV_per_magnetic_atom": 0.0}, {"order": "spins opposed in all of the Np–Np pairs at 5.83 Å and half at 6.86 Å", "energy_meV_per_magnetic_atom": 0.1}]}, "ground_state": {"method": "r²SCAN", "program": "dft", "energy_above_hull_meV_per_atom": 29}, "notes_on_the_results": {"notes": ["By their coarse meshes of k-points, the list's energies can be several meV off.", "The lowest orders that were compared lie within 1 meV per magnetic atom of each other, so in this method the crystal would order only below about 10 K, if at all, unless other pairs of spins couple more strongly.", "The magnetic order is undecided, since the lowest states are too close to rank with confidence. One of them has opposed spins and no net moment, and the values are for another.", "This is the lowest state found from five collinear starts. The list's distances and energies, per Np, are from rougher runs with fewer k-points, on the structure relaxed from parallel spins. With the full k-points, and relaxed only where that promised a gain, the best other state lies within 0.1 meV per Np of it. The list leaves out the state without moments, which lies at +2798."]}}